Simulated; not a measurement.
{"formula": "BaErF5", "space_group": "C2/c", "property": "orbital make-up of the electronic states", "method": {"name": "r²SCAN, with Löwdin's projections of the states", "program": "our DFT code", "known_error": "In our tests on 61 crystals, our DFT code and VASP agreed within 0.05 eV on a centre and 1 point on a share nine times in ten, but another choice of orbitals often changes a share by 10 to 60% of itself, and typically moves a centre by 0.1 eV, or by 0.3 for an early metal's d and 0.7 for a metal's p."}, "notes": ["Our DFT code projects the states on free atoms' orbitals, made orthogonal by Löwdin's method, and our own script averages over energy, so counts and shares are approximate.", "A shell's centre is the mean energy of the middle 80% of its filled states, over all its element's atoms, and its marks are the means around their 10% and 90% points. Its count includes its share of the bonds, so a formally empty shell has one too.", "What a shell has below the lowest energy that is counted, as in the 2s bands of N, O and F, is left out, so its count can be short.", "Energies are from the valence-band top, and states are counted down to −12 eV, or −17 for Ba 5p. A shell may have gaps between its marks, so its centre is a mean and needn't be a level. Weight in a distant band can pull a mark far out, and the centre too.", "The shares of the highest filled and the lowest empty state are means over any states that are degenerate with them. Those within 0.3 eV can differ, since a flatter band nearby can outweigh that state.", "The rest of the states lies in shells that aren't named, such as most elements' outer s, or in no orbital, as between the atoms. At the lowest empty state it is so large that the named shells are a poor description. Most metals' empty p shells aren't projected on, so their neighbours' counts and shares take in part of that weight.", "The empty d shell of Ba is projected on for the shares, and not for the counts.", "The d shells of Ba and Er are wide enough to take in part of the neighbours' states, so their weight in the filled states can be too high.", "These states are calculated without spin–orbit coupling, which would split Ba 5p.", "The remaining notes are on the crystal's structure and ground state.", "Er is calculated as trivalent, with its 4f electrons held in the core, so their moment and levels are left out. Its PAW file is pslibrary's, regenerated with an added f projector that was set by agreement with VASP.", "The gap in r²SCAN is usually too narrow, but the 4f levels that are left out, above all Pr's and Tb's, can really lie inside a wide gap, and make the real one narrower still."], "values": {"filled_shells": {"Ba 5p": {"electrons_per_atom": 5.9, "centre_eV": -8.23, "lower_mark_eV": -8.4, "upper_mark_eV": -6.6}, "Er 5d": {"electrons_per_atom": 1.0, "centre_eV": -2.1, "lower_mark_eV": -2.9, "upper_mark_eV": -1.1}, "F 2p": {"electrons_per_atom": 5.7, "centre_eV": -1.23, "lower_mark_eV": -2.4, "upper_mark_eV": -0.3}}, "shares_within_0.3_eV_of_the_valence_band_top_percent": {"F 2p": 98, "the rest": 1}, "shares_within_0.3_eV_of_the_conduction_band_bottom_percent": {"Er 5d": 55, "Ba 5d": 21, "F 2p": 5, "the rest": 19}, "shares_of_the_highest_filled_state_percent": {"F 2p": 99, "the rest": 1}, "shares_of_the_lowest_empty_state_percent": {"Er 5d": 20, "Ba 5d": 1, "F 2p": 1, "the rest": 77}}, "structure": {"cell": {"a": 4.399, "b": 16.045, "c": 5.815, "beta": 92.62}, "sites": [["Ba", "4e", 0, 0.1717, 0.25], ["Er", "4e", 0, 0.4267, 0.25], ["F", "4e", 0, 0.8835, 0.25], ["F", "8f", 0.0116, 0.3175, 0.0131], ["F", "8f", 0.226, 0.4665, 0.5915]], "relaxed_in": "r²SCAN", "starting_structure": "a calculated one from the Alexandria database"}, "ground_state": {"method": "r²SCAN", "program": "our DFT code", "energy_above_hull_meV_per_atom": 6, "magnetic_order_without_4f_moments": "none"}, "notes_on_the_results": {"notes": ["The highest energy at which Ba 5p holds most of the states is −8.05 eV, and the next band begins 5.15 eV above that."]}, "run_times": {"this_property": ["Our DFT code, r²SCAN single point with density of states, 2 runs (14 atoms, 180 k-points, 1,690-point k-mesh for the density of states): 51 to 71 s each on 16 vCPUs (Intel Xeon).", "Of these, the runs added for the analysis of the shells (methods run: r²SCAN) used 19 vCPU-minutes.", "Of these, the runs added for the analysis of the band edges (methods run: r²SCAN) used 14 vCPU-minutes.", "A calculation may also rest on runs that weren't added for it."]}}